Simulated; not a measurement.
{"formula": "La2Au3As3", "space_group": "P6_3/mcm", "property": "optical response and colour of a metal", "method": {"name": "r²SCAN+rVV10", "program": "dft", "known_error": "In our tests on 21 metals, its reflectance near 633 nm missed the measured one by 4 percentage points in the median, but by 19 to 28 in copper, TiN and AuAl₂, and in an earlier test by 38 in VN."}, "notes": ["The spectrum is that of independent particles, without local fields or spin–orbit coupling. The free electrons' damping isn't calculated, but taken as 0.1 eV. The transitions between bands are smeared by 0.1 eV, and their lifetimes, which would smooth peaks and dips, are left out.", "A reflectance is a flat surface's at normal incidence, and the colour is that of its mirror reflection in daylight. They and ε are means over polarisations. The film is free-standing and has that mean ε, and the sunlight is AM1.5G. The sphere is far smaller than the wavelength, and a value for a range is a mean over photon energy.", "r²SCAN+rVV10 puts the filled d bands of Au too high, so any transitions from them begin too low, in a true metal by some tenths of an eV. r²SCAN+rVV10 misplaces the f levels of La, so the transitions from or to them are unreliable."], "caution": "Some of these results are doubtful; see the notes after them.", "structure": {"cell": {"a": 7.631, "c": 8.087}, "sites": [["La", "4d", "1/3", "2/3", 0], ["Au", "6g", 0.3286, 0, 0.25], ["As", "6g", 0.6669, 0, 0.25]], "relaxed_in": "r²SCAN+rVV10", "starting_structure": "a calculated one from the Alexandria database"}, "values": {"unscreened_plasma_energy_of_free_electrons_eV": null, "polarisation_of_plasmon_and_onset": "none, as they are those of the mean ε", "lowest_plasmon_eV": null, "interband_onset_eV": null, "reflectance_percent": {"450 nm": 43, "550 nm": 50, "633 nm": 51, "650 nm": 50}, "permittivity_at_633_nm": {"ε1": 14, "ε2": 23}, "interband_ε2": {"0.5 eV": 13, "0.75 eV": 9.1, "1 eV": 8.7, "1.25 eV": 14, "1.5 eV": 14, "2 eV": 23, "3 eV": 11, "5 eV": 7.1}, "colour_CIELAB": {"L*": 76, "a*": 0, "b*": 7, "C*": 7}, "sunlight_absorbed_by_an_opaque_piece_percent": 54, "daylight_through_a_10_nm_film_percent": 23, "width_of_hyperbolic_range_eV": 0.0, "absorption_of_a_small_sphere_in_water_um2_per_um3": {"400 to 700 nm": 14, "700 to 1350 nm": 2.7}, "mean_interband_ε2_from_800_to_2500_nm": 11}, "ground_state": {"method": "r²SCAN+rVV10", "program": "dft", "energy_above_hull_meV_per_atom": 108, "magnetic_order": "none"}, "notes_on_the_results": {"notes": ["In this method it is a semimetal, whose few free carriers depend on how the Fermi level is smeared. Their plasma energy comes out about 1.1 eV (1.3 across c and 0.4 along c), which is too rough to count as a value, and the plasmon gets none either.", "Up to 8 eV, the mean ε₂ of the transitions between bands has a local peak of 24 at 2.0 eV. It is already over 1 at 0.3 eV, the lowest energy that is looked at, so no onset is given.", "At 633 nm, depending on the polarisation, it reflects 53% across c and 46% along c, a contrast of 7 points.", "The absorption of a small sphere of it in water has no strong, clear peak between 0.5 and 5 eV, but rises to 58 μm² per μm³ by 5 eV. The sphere's plasmon needs ε₁ near −3.5 and a small ε₂.", "From 6.06 eV to 8 eV, the highest that is looked at, ε₁ is negative for one polarisation and positive for another, and that is the widest of several such stretches. But to count as hyperbolic it has to be larger in size than ε₂ in both, and no such range is 0.05 eV wide. Within that stretch it comes nearest at 7.54 eV, where ε is −1.3 + 4.4i across c and 1.5 + 5.0i along c."]}, "run_times": {"this_property": ["r²SCAN+rVV10 single point with independent-particle optics (16 atoms, 6×6×6 k-mesh, 287 bands, k·p interpolation between the k-points): 2.0 min on 16 vCPUs (Intel Xeon)."]}}